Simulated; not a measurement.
{"step": "Ir(Me-amd)(CO)2* → Ir(CH3NC(CH3)NCH2)(CO)2* + H*", "abbreviations": {"Me-amd": "N,N'-dimethylacetamidinate, C4H9N2"}, "face": "IrAl(110)", "about": "Part of a network of reactions for the thermal atomic layer deposition of IrAl on itself. The slab was cut from the crystal at rev-vdW-DF2's lattice (a = 3.006 Å), and is 6.5 Å thick, with its lowest 50% of atoms held and Al and Ir outermost. In rev-vdW-DF2 it had the lowest surface energy, by only 1 to 3%, of 8 endings of 5 low-index faces that aren't polar, each in its smallest cell, at chemical potentials midway between those of the film's equilibria with its two neighbouring solids. In rev-vdW-DF2's tests of this slab with Cl, CO and an adatom, a finer k-mesh than the energies' moved an energy of adsorption by up to 0.04 eV (2.2%), a wider cell (where the site was the same) by 0.02 eV (1.0%), and more held layers by 0.08 eV (4.1%), where the percentages are of those energies' mean size.", "method": "Plane-wave PAW DFT in our DFT code. rev-vdW-DF2 made the structures and vibrations, from starts that learned potentials proposed, and r²SCAN+rVV10, optB88-vdW and RPBE are single points on those structures. optB88-vdW is close kin to rev-vdW-DF2, so their agreement shows little, and RPBE has no dispersion, so it binds large fragments too weakly. A star marks what is adsorbed. Each fragment is alone in its cell on a clean face, where a film that grows is crowded and rough. Energies are electronic, with no zero-point energy unless they say so. The slab is Al56Ir56, with its lowest 56 atoms held, in a cell of 1.79 nm² by 25 Å, with a dipole correction. Its k-mesh is 2×2 shifted for structures and 2×2 shifted for energies, which are extrapolated from a Gaussian smearing of 0.2 eV. Each energy had a search for lower electronic states. rev-vdW-DF2's also tested for a magnet, and the other methods have spin only where it found one. Wavenumbers are with the slab held still, so by the reduced mass the stretch of a bond to one of its atoms is too low, by up to about half where that atom is much the lighter. Reactants and products are each at their lowest found, and apart, from runs that aren't among those timed here. For a metal complex that any cycle doses, a whole silane, H2, O2, O3 and N2O, that is only among the forms in which it lands from the gas. Free molecules and solids were relaxed in rev-vdW-DF2 too, in cells and meshes of their own, and each method has one cutoff for them and the slab. Atoms count as bonded within 1.22 times the sum of their covalent radii plus 0.1 Å, and hollows of different stacking aren't told apart.", "search": "The learned potential PET-MAD began 18 scans and 40 guesses with the bonds half made, and refined the lowest, which it also tried at 24 other places. Another learned potential climbed from 32 copies of the lowest tops. DFT tried 2 of the lowest paths, and a lower one may exist. Moves between sites and conformers are taken to be faster than the step. One calculator jumped between all these structures, which is the likely cause of any warning on its trajectory's energy.", "known_errors": ["Against 15 barriers of small molecules on Ru, Rh, Ir and NiAl, derived from measurements (three are those of functionals that match molecular beams, one of them RPBE), the mean absolute error was 0.41 eV (46% of the mean size) in rev-vdW-DF2, 0.50 (55%) in r²SCAN+rVV10, 0.35 (39%) in optB88-vdW and 0.16 (18%) in RPBE. On average rev-vdW-DF2 put the 7 from the gas 0.56 eV (77%) too low, the 5 splittings on the surface 0.29 eV (31%) too low and the 3 recombinations 0.28 eV (22%) too high. In rev-vdW-DF2, 29 differences between them of over 0.2 eV (0.87 on average) were 58% off, and 86% had the right sign. So rev-vdW-DF2 missed our pass mark (0.2 eV and 25%, with differences under 50% off and 85% right in sign). RPBE met it. Trends between faces are barely tested. No measured case had a halogen, a precursor or a large ligand, or was on Mo or a silicide.", "In all 26 whole reactions that were checked against tabulated enthalpies (of metal halides, carbonyls and RuO₄), all four methods put the way from the gaseous precursor to the film too far uphill, by a mean 1.6 to 1.9 eV a molecule (47% to 57% of the mean size). Their spread doesn't show this error, and how it's shared among the steps is unknown.", "A random 162 steps were searched again on PET-MAD alone, about three times as hard and from another seed. In rev-vdW-DF2 its top was over 0.1 eV lower (about 14% of a typical barrier) in 24, and that much higher in 11. Only 10 of the lower ones were converged saddles that lead to the products, and those were at most 0.5 eV lower.", "As a test of the program alone, VASP made r²SCAN+rVV10 single points on the same structures for 1099 steps of smaller fragments without spin. Its barriers differed from our DFT code's by a mean 0.004 eV (0.6% of their mean size), and by at most 0.03."], "outcome": "The top is a saddle that was converged on DFT's forces, with a negative curvature along its mode. DFT relaxations from its two sides gave the structures before and after it. Those could stop at 0.05 eV/Å, so either may be a shelf and no true minimum.", "top_above_the_reactants_eV": {"rev-vdW-DF2": 0.65, "r²SCAN+rVV10": 0.59, "optB88-vdW": 0.8, "RPBE": 0.54, "range": "0.26 eV, 40% of their mean size (0.21 eV without RPBE)"}, "top_above_the_free_molecule_eV": {"rev-vdW-DF2": -2.4, "r²SCAN+rVV10": -2.9, "optB88-vdW": -2.25, "RPBE": -0.39, "range": "2.51 eV, 126% of their mean size (0.65 eV without RPBE)", "signs": "agree"}, "reaction_energy_eV": {"rev-vdW-DF2": -0.12, "r²SCAN+rVV10": -0.2, "optB88-vdW": 0.03, "RPBE": -0.15, "range": "0.23 eV, 184% of their mean size (0.23 eV without RPBE)", "signs": "too near zero to tell"}, "rates": {"about": "By transition-state theory, at kT/h over the highest in free energy of the top and the two sides, with no tunnelling, diffusion or count of equivalent paths. Where two fragments meet, a constant is per site, and is to be multiplied by both coverages. The adsorbate's atoms vibrate harmonically on a rigid slab, with imaginary modes and those under 50 cm⁻¹ raised to that, which understates the entropy of what is loosely bound.", "°C": [200, 300, 400], "forward": {"rev-vdW-DF2_zero_point_change_to_the_top_eV": -0.2, "rev-vdW-DF2_prefactor_over_the_top_at_300_°C_per_s": "2.7e+13", "log10_rate_constant_per_s": {"rev-vdW-DF2": [8.5, 9.4, 10.1], "r²SCAN+rVV10": [9.2, 10.0, 10.6], "optB88-vdW": [6.9, 8.2, 9.0], "RPBE": [9.7, 10.5, 11.0], "range": [2.8, 2.3, 2.0], "range_without_RPBE": [2.3, 1.8, 1.6]}}, "backward": {"rev-vdW-DF2_zero_point_change_to_the_top_eV": -0.02, "rev-vdW-DF2_prefactor_over_the_top_at_300_°C_per_s": "1.0e+13", "log10_rate_constant_per_s": {"rev-vdW-DF2": [5.0, 6.4, 7.4], "r²SCAN+rVV10": [4.7, 6.2, 7.2], "optB88-vdW": [5.0, 6.4, 7.4], "RPBE": [5.8, 7.1, 8.0], "range": [1.1, 0.9, 0.8], "range_without_RPBE": [0.3, 0.2, 0.2]}}, "from_the_gas": {"about": "Of an ideal gas that is trapped at every collision, and then either leaves or takes this step, on 15 sites a nm².", "collisions_per_site_and_s_at_10_Pa": [4400.0, 4000.0, 3700.0], "log10_chance_per_collision": {"rev-vdW-DF2": [0.0, 0.0, 0.0], "r²SCAN+rVV10": [0.0, 0.0, 0.0], "optB88-vdW": [0.0, 0.0, 0.0], "RPBE": [-2.2, -3.0, -3.6], "range": [2.2, 3.0, 3.6], "range_without_RPBE": [0.0, 0.0, 0.0]}}}, "in_rev-vdW-DF2": {"apart": {"Ir(Me-amd)(CO)2*": "Ir to 1 Al and 2 Ir; N to 1 Ir; N to 1 Al; C to 1 Ir", "Ir(CH3NC(CH3)NCH2)(CO)2*": "Ir to 1 Al and 2 Ir; C to 1 Ir (×3)", "H*": "H to 1 Ir"}, "along_the_path": {"before": {"eV_against_the_top_on_the_structures_mesh": -0.64, "parting_C13–H16_Å": 1.11, "bonded": "Ir to 1 Al and 2 Ir; C to 1 Ir (×2)"}, "top": {"eV_against_the_top_on_the_structures_mesh": 0.0, "parting_C13–H16_Å": 1.79, "bonded": "Ir to 1 Al and 2 Ir; H to 1 Ir; C to 1 Ir (×2)"}, "after": {"eV_against_the_top_on_the_structures_mesh": -0.39, "parting_C13–H16_Å": 2.37, "bonded": "Ir to 1 Al and 2 Ir; C to 1 Ir (×3); H to 1 Ir"}}, "at_the_top": {"bonds_to_the_slab_Å": {"Ir1–Al(s)": [2.43], "Ir1–Ir(s)": [2.76, 2.84], "H16–Ir(s)": [1.65], "C17–Ir(s)": [1.98], "C19–Ir(s)": [1.97]}, "own_bonds_Å": {"Ir1–N6": 2.05, "C2–N6": 1.45, "N6–C7": 1.32, "C7–C8": 1.48, "Ir1–N12": 2.11, "C7–N12": 1.37, "N12–C13": 1.35, "Ir1–C17": 2.07, "C17–O18": 1.19, "Ir1–C19": 2.07, "C19–O20": 1.19}, "bader_charge_e": -0.64, "bader_charges_e": {"Ir1": 0.19, "C2": 0.34, "N6": -1.1, "C7": 0.99, "C8": 0.01, "N12": -1.15, "C13": 0.47, "C17": 0.77, "O18": -1.09, "C19": 0.75, "O20": -1.1}, "work_function_eV": {"clean": 5.18, "with_it": 4.46}, "d_band_centre_of_the_bonded_atoms_when_clean_eV": -1.7, "largest_move_of_a_slab_atom_Å": 0.22, "wavenumbers_cm-1": "627i 46 55 63 69 80 86 97 108 121 127 148 206 223 227 237 255 314 340 380 395 421 446 465 479 481 525 531 570 577 735 798 927 946 997 1077 1097 1127 1149 1284 1348 1365 1400 1416 1426 1432 1443 1457 1554 1767 1787 1921 2886 2914 2981 3001 3005 3039 3057 3124", "structure_Å": "Ir1 0.00 0.00 2.00; C2 -1.42 -2.43 3.63; H3 -1.27 -2.89 4.61; H4 -2.33 -1.81 3.67; H5 -1.58 -3.23 2.88; N6 -0.30 -1.59 3.26; C7 0.98 -1.86 3.47; C8 1.56 -3.11 4.03; H9 1.90 -3.75 3.20; H10 2.43 -2.89 4.68; H11 0.82 -3.68 4.61; N12 1.69 -0.82 2.95; C13 3.01 -0.88 2.65; H14 3.50 0.06 2.40; H15 3.64 -1.57 3.23; H16 3.47 -2.09 1.42; C17 0.57 1.99 1.96; O18 0.75 2.66 2.93; C19 -2.01 0.49 1.90; O20 -2.72 0.71 2.83; Al(s) 0.74 -0.85 -0.16; Ir(s) -1.83 0.25 -0.04; Ir(s) 0.63 1.89 -0.02; Ir(s) 3.19 -1.58 -0.12"}}, "notes": ["Whatever has over nine atoms other than H is in a wider cell than the rest. Each energy is taken against its own cell's clean slab."], "run_times": ["a search for a fragment's poses with the learned potential PET-MAD (132 atoms): 4,025 s on 16 vCPUs (Intel Xeon).", "a search for a step's saddles with the learned potential PET-MAD (132 atoms): 989 s on 16 vCPUs (AMD EPYC).", "rev-vdW-DF2 search for a saddle and its ends in our DFT code, with the learned potential PET-MAD choosing the steps (132 atoms): 2,082 s on 16 vCPUs (Intel Xeon).", "rev-vdW-DF2 relaxation of a slab in our DFT code (112 atoms): 81 s on 16 vCPUs (AMD EPYC).", "rev-vdW-DF2 single point on a slab in our DFT code, with a search for lower electronic states, 3 runs (112 to 132 atoms): 57 to 543 s each on 16 vCPUs (AMD EPYC).", "r²SCAN+rVV10 single point on a slab in our DFT code, with a search for lower electronic states, 2 runs (112 to 132 atoms): 245 to 299 s each on 16 vCPUs (AMD EPYC, Intel Xeon).", "optB88-vdW single point on a slab in our DFT code, with a search for lower electronic states, 2 runs (112 to 132 atoms): 75 to 79 s each on 16 vCPUs (AMD EPYC).", "RPBE single point on a slab in our DFT code, with a search for lower electronic states, 2 runs (112 to 132 atoms): 50 to 110 s each on 16 vCPUs (AMD EPYC, Intel Xeon).", "searches for saddles and their ends with a learned potential, and not DFT (132 atoms): 13 s on one shared H100.", "rev-vdW-DF2 force constants of an adsorbate by finite differences in our DFT code, 4 runs (132 atoms): 808 to 2,473 s each on 16 vCPUs (AMD EPYC, Intel Xeon)."]}